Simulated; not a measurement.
{"material": "amorphous Si₀.₈Ti₀.₂O₂ on 4H-SiC", "family": "amorphous insulators on GaN and silicon carbide", "design": {"channel": "4H-SiC", "host": "Si", "guest": "Ti", "share": 0.2, "nitrogen": 0}, "what": "one cell of amorphous Si₀.₈Ti₀.₂O₂", "formula": "Ti8O80Si32", "method": "Quenched from the melt with the learned potential PET-MAD, which also gave the vibrations, and relaxed with its cell in r²SCAN (our DFT code). The gap with vibrations is from one snapshot, so its difference from the gap at rest is noisy. A gap is at Γ. It passes over one filled level for every 20 anions, and up to as many empty ones that are spread over fewer than ten atoms. The optical permittivity is from r²SCAN in VASP.", "check_against_measurements": {"summary": "Barriers for holes were compared with 18 photoemission values from three groups, mostly of simple oxides on GaN. A change of insulator within one group's values was 0.63 eV off, against 1.03 eV for predicting no change, but among the metal oxides alone it was hardly better than predicting no change. Barriers for electrons failed the same check (1.6 eV off, no better than no change), and oxynitrides, the interface's own dipole and the other properties are unchecked.", "properties": {"barrier for holes": {"bar": "missed, with an error in a change of 0.63 eV, where 0.5 was allowed and predicting no change gives 1.03", "least_change_taken_as_resolved": "0.65 eV"}}, "failed": {"barrier for electrons": "an error in a change of 1.63 eV, against a bar of 0.50 and 1.60 for predicting no change"}}, "known_limit": "Against 12 measured cases on GaN and SiC, ten of this method's conduction edges were within about 0.8 eV, as often high as low. MgO's was about 3 eV too low, and that of an oxide of Al and Ti 1.5 eV too high. So a change in the barrier for electrons between insulators was no better than predicting none.", "caveats": ["By our own rule, a cell is partly crystallised if its cations' strongest Bragg peak is over half a perfect crystal's. Glassy ones have 0.15 to 0.4 of it, and some lie between.", "The hybrid's gaps of these glasses can miss those of real films by about 2 eV either way. Silica's is 9.9 eV against a measured 8.9 (Afanas'ev and Stesmans, 2000), and MgO's barriers on GaN are 2.3 eV for holes and 0.1 for electrons, against a measured 1.2 and 2.8 (Supardan and colleagues, 2019)."], "quench_ps": 13.8, "partly_crystallised": false, "density_g_cm3": 2.397, "optical_permittivity_zz": 2.529, "gap_ev": {"r2scan": 4.2, "hse06": 5.522, "dielectric_dependent_pbe0": 7.831, "dielectric_dependent_pbe0_with_vibrations": 7.417}, "cations": {"Si": {"anions_around": 4.031, "median_bond_angstrom": 1.622}, "Ti": {"anions_around": 4.125, "median_bond_angstrom": 1.806}}, "largest_force_left_ev_angstrom": 0.015, "structure_from_learned_potential": {"lattice_angstrom": [[12.082, 0.0, 0.0], [0.0, 12.082, 0.0], [0.0, 0.0, 12.082]], "sites_fractional": [["O", 0.0061, 0.7113, 0.6868], ["O", 0.3686, 0.3584, 0.3353], ["O", 0.7326, 0.247, 0.7788], ["O", 0.4651, 0.8669, 0.9485], ["O", 0.8969, 0.7216, 0.0577], ["O", 0.5308, 0.4467, 0.011], ["O", 0.013, 0.1321, 0.425], ["Ti", 0.8591, 0.5929, 0.3228], ["O", 0.8061, 0.5634, 0.1846], ["O", 0.7299, 0.3844, 0.9593], ["O", 0.2213, 0.8635, 0.2058], ["O", 0.7829, 0.123, 0.9443], ["O", 0.7599, 0.5278, 0.4112], ["O", 0.6106, 0.1618, 0.5525], ["Si", 0.3787, 0.7724, 0.6994], ["O", 0.3072, 0.7056, 0.6078], ["Si", 0.3345, 0.229, 0.35], ["Si", 0.4779, 0.1616, 0.5525], ["O", 0.0668, 0.8561, 0.0524], ["O", 0.4366, 0.0497, 0.6127], ["O", 0.3525, 0.3366, 0.8259], ["Ti", 0.1254, 0.8054, 0.306], ["Ti", 0.2567, 0.3447, 0.9408], ["Si", 0.7051, 0.9136, 0.7247], ["Si", 0.6233, 0.354, 0.0342], ["O", 0.998, 0.5426, 0.8218], ["Si", 0.4682, 0.9999, 0.9503], ["O", 0.9899, 0.5071, 0.5977], ["O", 0.7242, 0.2032, 0.3764], ["Si", 0.779, 0.3572, 0.8383], ["Si", 0.2268, 0.4569, 0.6255], ["Si", 0.9534, 0.0076, 0.3991], ["O", 0.4077, 0.057, 0.0559], ["O", 0.2158, 0.2254, 0.4126], ["O", 0.6919, 0.0393, 0.763], ["O", 0.9948, 0.5493, 0.3821], ["Si", 0.3566, 0.0284, 0.7177], ["O", 0.6587, 0.8312, 0.8208], ["O", 0.8364, 0.8803, 0.7117], ["O", 0.427, 0.1708, 0.4284], ["Ti", 0.0194, 0.2677, 0.9375], ["O", 0.0303, 0.344, 0.4419], ["Si", 0.3021, 0.1218, 0.1062], ["O", 0.1805, 0.4837, 0.502], ["O", 0.6929, 0.114, 0.1455], ["Si", 0.6671, 0.121, 0.0148], ["O", 0.626, 0.5358, 0.5861], ["O", 0.0509, 0.1762, 0.6414], ["O", 0.8288, 0.9402, 0.3977], ["Si", 0.7228, 0.2208, 0.5092], ["Si", 0.0274, 0.7311, 0.082], ["O", 0.4164, 0.0507, 0.8368], ["Si", 0.0273, 0.5269, 0.9503], ["Si", 0.0463, 0.4721, 0.4776], ["O", 0.1944, 0.3299, 0.6606], ["O", 0.712, 0.3524, 0.5305], ["O", 0.7222, 0.6322, 0.9837], ["O", 0.5444, 0.3986, 0.7418], ["Si", 0.1904, 0.9016, 0.0812], ["O", 0.4279, 0.2593, 0.629], ["O", 0.4471, 0.5184, 0.2176], ["Si", 0.8806, 0.7604, 0.668], ["Si", 0.4419, 0.471, 0.3436], ["O", 0.5898, 0.6011, 0.791], ["O", 0.0017, 0.1797, 0.0558], ["O", 0.7512, 0.4578, 0.7558], ["O", 0.8696, 0.2597, 0.1981], ["Si", 0.1592, 0.2094, 0.7083], ["Si", 0.9359, 0.1073, 0.6218], ["O", 0.6625, 0.7841, 0.4545], ["O", 0.9507, 0.9981, 0.5485], ["O", 0.394, 0.5721, 0.4172], ["O", 0.0957, 0.4061, 0.9662], ["O", 0.1997, 0.036, 0.084], ["Ti", 0.3484, 0.7077, 0.4641], ["O", 0.0884, 0.6333, 0.0061], ["O", 0.2636, 0.8385, 0.9885], ["Si", 0.0391, 0.5808, 0.7006], ["O", 0.1701, 0.5483, 0.7064], ["Ti", 0.7297, 0.2316, 0.2311], ["O", 0.0471, 0.9104, 0.3727], ["O", 0.3265, 0.1627, 0.2318], ["Ti", 0.6962, 0.6889, 0.8446], ["O", 0.2753, 0.2322, 0.0329], ["O", 0.1345, 0.2315, 0.8434], ["O", 0.9103, 0.5101, 0.0111], ["O", 0.6374, 0.9129, 0.609], ["O", 0.8334, 0.7369, 0.3305], ["Si", 0.3722, 0.7721, 0.9468], ["O", 0.5893, 0.2303, 0.9931], ["O", 0.8595, 0.7601, 0.5373], ["Si", 0.6639, 0.4648, 0.478], ["O", 0.0767, 0.2358, 0.2491], ["Si", 0.8276, 0.6055, 0.0604], ["O", 0.4082, 0.6723, 0.0278], ["O", 0.5614, 0.4387, 0.3957], ["O", 0.9005, 0.0981, 0.7557], ["O", 0.4552, 0.8186, 0.4608], ["O", 0.0501, 0.7096, 0.2126], ["O", 0.3591, 0.4619, 0.6439], ["O", 0.3025, 0.4594, 0.0202], ["Si", 0.6287, 0.4984, 0.7147], ["Si", 0.7938, 0.8156, 0.4326], ["Si", 0.7809, 0.1253, 0.8088], ["Si", 0.9724, 0.1708, 0.1913], ["O", 0.5059, 0.7631, 0.6525], ["Si", 0.5648, 0.8205, 0.5417], ["O", 0.2208, 0.738, 0.3977], ["O", 0.8327, 0.179, 0.5705], ["O", 0.9407, 0.0568, 0.2533], ["O", 0.8049, 0.6761, 0.7435], ["O", 0.5979, 0.0191, 0.9684], ["O", 0.6517, 0.3447, 0.1653], ["Ti", 0.4243, 0.5305, 0.0723], ["Si", 0.4208, 0.3625, 0.7116], ["O", 0.3627, 0.7216, 0.8226], ["O", 0.3287, 0.898, 0.7091], ["Si", 0.0844, 0.2351, 0.3842], ["O", 0.9096, 0.3261, 0.8599], ["O", 0.2501, 0.1109, 0.7072]]}, "structure_after_r2scan": {"lattice_angstrom": [[12.301, 0.37, -0.075], [0.37, 12.114, 0.062], [-0.075, 0.062, 11.923]], "sites_fractional": [["O", 0.9965, 0.7081, 0.6811], ["O", 0.3591, 0.359, 0.3356], ["O", 0.7414, 0.2464, 0.7821], ["O", 0.4732, 0.8662, 0.9675], ["O", 0.9091, 0.7219, 0.0713], ["O", 0.5349, 0.45, 0.0052], ["O", 0.0268, 0.1219, 0.424], ["Ti", 0.8346, 0.5934, 0.3248], ["O", 0.7982, 0.5657, 0.1808], ["O", 0.7364, 0.381, 0.9654], ["O", 0.2325, 0.8579, 0.207], ["O", 0.7837, 0.1095, 0.9451], ["O", 0.729, 0.5378, 0.408], ["O", 0.6138, 0.1692, 0.552], ["Si", 0.3964, 0.7748, 0.7003], ["O", 0.3275, 0.7015, 0.6155], ["Si", 0.3302, 0.2306, 0.3539], ["Si", 0.4838, 0.1652, 0.5574], ["O", 0.0759, 0.8537, 0.0555], ["O", 0.4475, 0.0535, 0.6172], ["O", 0.3462, 0.3418, 0.828], ["Ti", 0.1365, 0.8037, 0.3057], ["Ti", 0.2597, 0.3517, 0.9492], ["Si", 0.7015, 0.9195, 0.7186], ["Si", 0.6277, 0.3534, 0.033], ["O", 0.9896, 0.5463, 0.8234], ["Si", 0.4716, 0.999, 0.9583], ["O", 0.9782, 0.5021, 0.5996], ["O", 0.7299, 0.2012, 0.3779], ["Si", 0.7816, 0.3559, 0.841], ["Si", 0.2132, 0.4487, 0.6204], ["Si", 0.9555, 0.0081, 0.3948], ["O", 0.4086, 0.0594, 0.0617], ["O", 0.2133, 0.2282, 0.4148], ["O", 0.6943, 0.0455, 0.7572], ["O", 0.9689, 0.5401, 0.3807], ["Si", 0.364, 0.029, 0.7168], ["O", 0.6591, 0.839, 0.8168], ["O", 0.8298, 0.8793, 0.7008], ["O", 0.4263, 0.1747, 0.4341], ["Ti", 0.0258, 0.2704, 0.9375], ["O", 0.02, 0.3359, 0.4459], ["Si", 0.2993, 0.12, 0.1107], ["O", 0.1618, 0.4776, 0.4963], ["O", 0.6977, 0.1115, 0.1463], ["Si", 0.6694, 0.1175, 0.014], ["O", 0.609, 0.5336, 0.5892], ["O", 0.0493, 0.1662, 0.6426], ["O", 0.8322, 0.9453, 0.3887], ["Si", 0.7242, 0.2229, 0.5108], ["Si", 0.0392, 0.7293, 0.0852], ["O", 0.4173, 0.0453, 0.8407], ["Si", 0.0314, 0.5293, 0.9506], ["Si", 0.0299, 0.4645, 0.4771], ["O", 0.1835, 0.3239, 0.6578], ["O", 0.7166, 0.3549, 0.5307], ["O", 0.7437, 0.6435, 0.9728], ["O", 0.5306, 0.4109, 0.7507], ["Si", 0.1958, 0.9008, 0.0824], ["O", 0.4354, 0.2601, 0.6394], ["O", 0.4518, 0.5092, 0.22], ["Si", 0.8728, 0.7589, 0.6554], ["Si", 0.4354, 0.4634, 0.3469], ["O", 0.5887, 0.6078, 0.7976], ["O", 0.0035, 0.1802, 0.0539], ["O", 0.7404, 0.456, 0.7584], ["O", 0.8655, 0.267, 0.1904], ["Si", 0.1554, 0.2034, 0.7062], ["Si", 0.9379, 0.1011, 0.623], ["O", 0.6632, 0.8024, 0.4436], ["O", 0.9512, 0.9952, 0.5439], ["O", 0.3882, 0.5687, 0.4168], ["O", 0.1036, 0.4075, 0.9595], ["O", 0.2027, 0.035, 0.089], ["Ti", 0.356, 0.7078, 0.468], ["O", 0.0937, 0.6328, 0.0008], ["O", 0.2695, 0.8457, 0.9837], ["Si", 0.0289, 0.5769, 0.6989], ["O", 0.1586, 0.5419, 0.7035], ["Ti", 0.7337, 0.2277, 0.2303], ["O", 0.0457, 0.9067, 0.3626], ["O", 0.323, 0.1611, 0.2373], ["Ti", 0.6976, 0.6934, 0.8343], ["O", 0.2662, 0.2315, 0.0362], ["O", 0.1302, 0.2211, 0.8417], ["O", 0.9243, 0.5116, 0.0223], ["O", 0.6302, 0.9216, 0.6038], ["O", 0.823, 0.7406, 0.3158], ["Si", 0.3823, 0.7773, 0.9535], ["O", 0.5964, 0.2329, 0.9874], ["O", 0.8586, 0.7601, 0.5221], ["Si", 0.6511, 0.4636, 0.4808], ["O", 0.0709, 0.2371, 0.2495], ["Si", 0.8389, 0.6119, 0.0627], ["O", 0.4082, 0.674, 0.0379], ["O", 0.5507, 0.4228, 0.4056], ["O", 0.9029, 0.0862, 0.7566], ["O", 0.4558, 0.8182, 0.4578], ["O", 0.0749, 0.7024, 0.2141], ["O", 0.3431, 0.4543, 0.6359], ["O", 0.3069, 0.4593, 0.0309], ["Si", 0.6171, 0.5012, 0.7213], ["Si", 0.7924, 0.8242, 0.4185], ["Si", 0.7852, 0.1199, 0.8089], ["Si", 0.9701, 0.1772, 0.1893], ["O", 0.5204, 0.7655, 0.6493], ["Si", 0.5667, 0.8275, 0.5351], ["O", 0.2238, 0.7438, 0.4136], ["O", 0.8343, 0.1778, 0.573], ["O", 0.9363, 0.0666, 0.2537], ["O", 0.7941, 0.6756, 0.7215], ["O", 0.5978, 0.0206, 0.9718], ["O", 0.6484, 0.3412, 0.1673], ["Ti", 0.4277, 0.5293, 0.0741], ["Si", 0.4152, 0.3667, 0.7149], ["O", 0.385, 0.7295, 0.8274], ["O", 0.3413, 0.9004, 0.7015], ["Si", 0.0833, 0.2304, 0.3861], ["O", 0.9134, 0.3302, 0.8588], ["O", 0.2548, 0.1102, 0.7018]]}, "run_times": ["r²SCAN and HSE06 on the channel's crystal in our DFT code (8 atoms): 8 s on 16 vCPUs (Intel Xeon).", "melt, quench and vibrations of the glass with PET-MAD, 6 runs (120 atoms): 1,881 to 2,859 s each on 4 vCPUs (AMD EPYC).", "r²SCAN relaxation of the glass in our DFT code, 6 runs (120 atoms): 203 to 392 s each on 16 vCPUs (AMD EPYC).", "levels of the glass in our DFT code, once with HSE06 and twice with dielectric-dependent PBE0, 6 runs (120 atoms): 291 to 526 s each on 16 vCPUs (AMD EPYC, Intel Xeon).", "melt and quench of the insulator on the channel with PET-MAD, 10 runs (285 atoms): 1,170 to 2,251 s each on 16 vCPUs (AMD EPYC).", "r²SCAN relaxation of the stack in our DFT code, 10 runs (381 atoms): 179 to 262 s each on 16 vCPUs (AMD EPYC, Intel Xeon)."]}